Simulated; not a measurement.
{"formula": "GdPS4", "space_group": "I4_1/acd", "property": "lattice thermal conductivity", "of": {"temperature_K": 600}, "method": {"name": "the phonons' Boltzmann equation with three-phonon, four-phonon and isotope scattering but none by spins, and wave-like tunnelling between branches, on forces from r²SCAN", "program": "The DFT code, phono3py 4.13 and FourPhonon 1.3, with our own scripts for the force constants", "known_error": "In our test of r²SCAN near 300 K on 7 crystals with such strongly damped phonons, it was typically a factor of 1.4 from the measured value, and mostly too low. None of those was a metal or a magnet, or held hydrogen."}, "notes": ["The conductivity is a mean over directions, for the perfect lattice as it is at 0 K, whether or not that survives to this temperature.", "The force constants were fitted to the forces in 30 randomly displaced supercells, with Born charges found by perturbation theory with PBEsol, on the crystal as relaxed in that.", "The forces are those of the antiferromagnetic state that was calculated, at 0 K. Heat that the spins carry is left out, and so is their scattering of phonons. That scattering would lower the lattice's part, above all where the spins are disordered. In our test at 300 K, MnF₂, MnO and MnTe, and NiO and Fe₂O₃ with a U, came out at 0.7 to 1.4 times their measured conductivities, but Cr₂O₃ at 3.4 times.", "The strongest bonds set the cubic forces' share, which says little of a loosely held atom.", "The carriers' medians are weighted by the heat that each mode carries, and that of the free path needn't be the product of the other two. These medians follow whichever modes still carry the heat, so more scattering can raise them.", "Branches are counted from the lowest at each wavevector.", "The phonons' mesh has 150 wavevectors, and a listed mode's share of the heat is that of all its equivalent wavevectors together. The modes nearest Γ also stand for the longer waves that the mesh misses, so their shares, and those of the lowest frequencies, depend on the mesh.", "Tunnelling between branches is in the conductivity, and is left out of the shares of the heat and of the medians.", "An element's sites are numbered in the order in which the structure lists them.", "The heat capacity and the diffusivity too are the vibrations' alone.", "Wavevectors q are in the reciprocal axes of the conventional cell.", "The remaining notes are on the crystal's structure and ground state.", "The gap in r²SCAN is typically 20 to 30% too narrow, by our tests.", "r²SCAN can choose the wrong magnetic order, or give one to a crystal that really has none."], "caution": "Some of these results are doubtful; see the notes after them.", "values": {"conductivity_W_per_m_K": 1.0, "conductivity_by_axis_W_per_m_K": {"a": 0.95, "b": 0.95, "c": 1.1}, "isotopically_pure_conductivity_W_per_m_K": 1.0, "conductivity_in_100_nm_grains_W_per_m_K": 0.77, "conductivity_by_axis_within_one_100_nm_grain_W_per_m_K": {"a": 0.73, "b": 0.73, "c": 0.83}, "frequency_below_which_heat_is_carried_in_100_nm_grains_cm-1": {"50%": 36, "90%": 74}, "percent_of_heat_by_the_lowest_three_branches_in_100_nm_grains": 75, "lattice_thermal_diffusivity_mm2_per_s": 0.59, "isochoric_heat_capacity_MJ_per_m3_K": 1.7, "heat_carriers": {"median_free_path_nm": 37, "median_speed_km_per_s": 2.3, "median_lifetime_ps": 12, "percent_of_heat_capacity_that_carries_half_the_heat": 0.2}, "frequency_below_which_heat_is_carried_cm-1": {"50%": 29, "90%": 60}, "percent_of_heat_by_frequency_cm-1": {"0 to 20": 22, "20 to 30": 29, "30 to 40": 24, "40 to 50": 9, "50 to 60": 6, "60 to 70": 2, "70 to 80": 1, "80 to 90": 1, "90 to 100": 1, "over 100": 4}, "percent_of_heat_by_branch": {"1": 29, "2": 25, "3": 28, "4": 3, "5": 2, "6": 1, "7 to 144": 12}, "modes_that_carry_the_most_heat": [{"branch": 1, "at": "q = (1/5, 0, 0)", "equivalent_wavevectors": 4, "frequency_cm-1": 15, "speed_km_per_s": 2.2, "lifetime_ps": 61, "percent_of_heat": 8.1}, {"branch": 3, "at": "q = (1/5, 0, 1/3)", "equivalent_wavevectors": 8, "frequency_cm-1": 37, "speed_km_per_s": 4.0, "lifetime_ps": 10, "percent_of_heat": 6.8}, {"branch": 3, "at": "q = (1/5, 0, 0)", "equivalent_wavevectors": 4, "frequency_cm-1": 25, "speed_km_per_s": 4.0, "lifetime_ps": 15, "percent_of_heat": 6.3}, {"branch": 2, "at": "q = (1/5, 0, 0)", "equivalent_wavevectors": 4, "frequency_cm-1": 16, "speed_km_per_s": 2.6, "lifetime_ps": 34, "percent_of_heat": 5.9}, {"branch": 1, "at": "q = (1/5, 0, 1/3)", "equivalent_wavevectors": 8, "frequency_cm-1": 21, "speed_km_per_s": 2.3, "lifetime_ps": 26, "percent_of_heat": 5.8}, {"branch": 3, "at": "q = (1/5, 1/5, 0)", "equivalent_wavevectors": 4, "frequency_cm-1": 36, "speed_km_per_s": 3.8, "lifetime_ps": 16, "percent_of_heat": 5.0}, {"branch": 3, "at": "q = (0, 0, 1/3)", "equivalent_wavevectors": 2, "frequency_cm-1": 29, "speed_km_per_s": 4.8, "lifetime_ps": 16, "percent_of_heat": 4.6}, {"branch": 2, "at": "q = (1/5, 0, 1/3)", "equivalent_wavevectors": 8, "frequency_cm-1": 22, "speed_km_per_s": 2.5, "lifetime_ps": 14, "percent_of_heat": 3.6}], "heat_capacity_weighted_anharmonic_linewidth_percent_of_frequency": 5.9, "cubic_forces_at_classical_thermal_displacements_percent_of_harmonic": 23, "four_phonon_percent_of_heat_carrying_phonons_scattering": 12, "tunnelling_percent_of_conductivity": 28}, "structure": {"origin_choice": 2, "cell": {"a": 10.809, "c": 19.174}, "sites": [["Gd", "8a", 0, 0.25, 0.375], ["Gd", "8b", 0, 0.25, 0.125], ["P", "16e", 0.0375, 0, 0.25], ["S", "32g", 0.0664, 0.0035, 0.8385], ["S", "32g", 0.0896, 0.1133, 0.0029]], "relaxed_in": "r²SCAN", "starting_structure": "a measured one from the Crystallography Open Database"}, "ground_state": {"method": "r²SCAN", "program": "dft", "energy_above_hull_meV_per_atom": 0, "magnetic_order": "antiferromagnetic", "kind_of_order_is_decided_in_this_method": false}, "notes_on_the_results": {"notes": ["The conductivity would be 11% higher without four-phonon scattering, and unchanged in the relaxation-time approximation.", "Our own correction for the longest sound waves, which phono3py's mesh samples poorly, gives 17% of the conductivity.", "The grains' walls are taken to scatter every phonon. The conductivity in grains includes 0.28 W/(m K) of tunnelling, which was calculated again with the walls' scattering added to the modes' widths. The values by axis within one grain include tunnelling.", "Tunnelling isn't calculated again for the mean values without four-phonon scattering and with one isotope of each element, but is held at 0.28 W/(m K).", "By the fitted force constants, the lowest optical mode at Γ is 52 cm⁻¹, moving the atoms mostly perpendicular to c, with 72% of its kinetic energy on Gd (48% on Gd2 and 23% on Gd1) and 23% on S (12% on S2 and 11% on S1); and the lowest mode of the waves that double the cell, at the zone-boundary point q = (0, 0, 1), is 34 cm⁻¹, moving the atoms mostly perpendicular to c, with 60% of its kinetic energy on Gd (30% on Gd2 and 30% on Gd1) and 34% on S (21% on S2 and 13% on S1). Under 40 cm⁻¹ the fit can be off by tens of cm⁻¹, and can hide a weak instability. A mode can be low because its atoms are heavy, so these shares needn't show which atom is held most loosely.", "At 600 K its phonons are strongly damped. Heat then also shifts their frequencies, which is left out, and can change the value by a third or more.", "A separate calculation of its harmonic spectrum, by frozen waves, found no imaginary mode at its own wavevectors.", "The remaining notes are on the crystal's structure and ground state.", "Learned potentials relaxed some other structures of this formula and put them higher, and DFT didn't calculate them, so one may still be lower.", "The magnetic order is undecided, since the lowest states are too close to rank with confidence.", "The gap depends on the order: in r²SCAN and on the same k-points, another state, with a net moment of 1.8 μB per formula unit, has a gap that is 0.06 eV narrower."]}, "run_times": {"this_property": ["Drawing of randomly displaced supercells: 4 s on 4 vCPUs (AMD EPYC).", "r²SCAN single point, 34 runs (spin-polarised): from 95 s (144 atoms, 4 k-points) to 5.0 min (240 atoms, 4 k-points) on 16 vCPUs (AMD EPYC), summing to 84 min.", "PBEsol single point, 2 runs (48 atoms, spin-polarised): 18 s (16 k-points) and 29 s (36 k-points) on 16 vCPUs (AMD EPYC).", "PBEsol relaxation (48 atoms, 16 k-points, spin-polarised, 6 steps): 36 s on 16 vCPUs (AMD EPYC).", "PBEsol single point with band energies, 2 runs (48 atoms, 36 k-points, spin-polarised): 69 s (bands at 22 k-points) and 87 s (bands at 32 k-points) on 16 vCPUs (AMD EPYC).", "PBEsol DFPT permittivity and Born charges with their ground state (48 atoms, 16 k-points, further k-points of its own for the field's response, spin-polarised): 2.2 min on 16 vCPUs (AMD EPYC).", "phono3py and FourPhonon, phonon Boltzmann transport with three-phonon scattering and randomly sampled four-phonon processes, after a fit of force constants to given forces (48 atoms, 150 three-phonon q-points): 15 min on 16 vCPUs (AMD EPYC).", "Together these used 28 vCPU-hours."]}}